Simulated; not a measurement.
{"formula": "SrTaO3", "space_group": "Pm-3m", "property": "optical response and colour of a metal", "method": {"name": "r²SCAN", "program": "dft", "known_error": "In our tests on 21 metals, its reflectance near 633 nm missed the measured one by 4 percentage points in the median, but by 19 to 28 in copper, TiN and AuAl₂, and in an earlier test by 38 in VN."}, "notes": ["The spectrum is that of independent particles, without local fields or spin–orbit coupling. The free electrons' damping isn't calculated, but taken as 0.1 eV. The transitions between bands are smeared by 0.1 eV, and their lifetimes, which would smooth peaks and dips, are left out.", "A reflectance is a flat surface's at normal incidence, and the colour is that of its mirror reflection in daylight. They and ε are means over polarisations. The film is free-standing and has that mean ε, and the sunlight is AM1.5G. The sphere is far smaller than the wavelength, and a value for a range is a mean over photon energy. The dip is the lowest clear local minimum from 390 to 750 nm, and its place is only rough.", "The lowest plasmon is taken as the first energy at which ε₁ rises through zero with an ε₂ under 2, or under 5 if that zero is sharp. The strongest peak of energy loss can lie far higher."], "structure": {"cell": {"a": 4.032}, "sites": [["Sr", "1a", 0, 0, 0], ["Ta", "1b", 0.5, 0.5, 0.5], ["O", "3c", 0, 0.5, 0.5]], "relaxed_in": "r²SCAN", "starting_structure": "a calculated one from the Materials Project"}, "values": {"unscreened_plasma_energy_of_free_electrons_eV": 5.01, "lowest_plasmon_eV": 2.63, "interband_onset_eV": null, "width_of_clear_window_above_plasmon_eV": 1.83, "reflectance_percent": {"450 nm": 5, "550 nm": 24, "633 nm": 75, "650 nm": 83}, "permittivity_at_633_nm": {"ε1": -1.5, "ε2": 0.45}, "dip_in_reflectance": {"wavelength_nm": 420, "reflectance_percent": 1}, "interband_ε2": {"0.5 eV": 0.73, "0.75 eV": 0.21, "1 eV": 0.09, "1.25 eV": 0.04, "1.5 eV": 0.02, "2 eV": 0.25, "3 eV": 0.37, "5 eV": 0.44}, "plasmonic_quality_−ε1/ε2_at_633_nm": 3.4, "colour_CIELAB": {"L*": 62, "a*": 14, "b*": 39, "C*": 42}, "sunlight_absorbed_by_an_opaque_piece_percent": 35, "daylight_through_a_10_nm_film_percent": 85, "absorption_of_a_small_sphere_in_water_um2_per_um3": {"400 to 700 nm": 35, "700 to 1350 nm": 34}, "mean_interband_ε2_from_800_to_2500_nm": 0.16}, "ground_state": {"method": "r²SCAN", "program": "dft", "energy_above_hull_meV_per_atom": 74, "magnetic_order": "none"}, "notes_on_the_results": {"notes": ["With the transitions between bands, the lowest plasmon lies at 2.63 eV, where the mean ε₁ rises through zero and ε₂, with the free electrons' part, is 0.68.", "Up to 8 eV, the mean ε₂ of the transitions between bands has local peaks of 1.7 at 2.3 eV, 1.1 at 4.6 eV and 7.2 at 7.2 eV. It is already over 1 at 0.3 eV, the lowest energy that is looked at, so no onset is given. But it falls under 1 higher up. Counting only energies below 5 eV, it stays there longest from 2.52 eV, and that stretch ends at 4.46 eV. It stays under 1 from the plasmon up to 4.46 eV, which is a clear window of 1.83 eV.", "Between 0.5 and 5 eV, a small sphere of it in water absorbs with its most prominent peak at 1.77 eV, where its cross-section for each volume is 408 μm² per μm³ and ε is −3.5 + 0.46i. The sphere's plasmon needs ε₁ near −3.5 and a small ε₂."]}, "run_times": {"this_property": ["r²SCAN single point with independent-particle optics (5 atoms, 11×11×11 k-mesh, 55 bands, k·p interpolation between the k-points): 25 s on 4 vCPUs (AMD EPYC)."]}}